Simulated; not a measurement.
{"step": "ZrCpCl3* → ZrCl3* + (Cp)*", "abbreviations": {"Cp": "cyclopentadienyl, C5H5"}, "face": "ZrSi₂(021)", "about": "Part of a network of reactions for the thermal atomic layer deposition of ZrSi2 on itself. The slab was cut from the crystal at rev-vdW-DF2's lattice (a = 3.698, b = 14.789, c = 3.674 Å), and is 8.9 Å thick, with its lowest 56% of atoms held and Si outermost. In rev-vdW-DF2 it had the lowest surface energy, by only 2.8%, of 36 endings of 9 low-index faces that aren't polar, each in its smallest cell, at chemical potentials midway between those of the film's equilibria with its two neighbouring solids. In rev-vdW-DF2's tests of this slab with Cl, CO and an adatom, a finer k-mesh than the energies' moved an energy of adsorption by up to 0.02 eV (1.3%), a wider cell (where the site was the same) by 0.03 eV (2.3%), and more held layers by 0.10 eV (7.1%), where the percentages are of those energies' mean size. By rev-vdW-DF2's static energies this ending would take up more Si even at the film's Si-poor limit, so a lone fragment here binds to a face that would probably be partly covered.", "method": "Plane-wave PAW DFT in our DFT code. rev-vdW-DF2 made the structures and vibrations, from starts that learned potentials proposed, and r²SCAN+rVV10, optB88-vdW and RPBE are single points on those structures. optB88-vdW is close kin to rev-vdW-DF2, so their agreement shows little, and RPBE has no dispersion, so it binds large fragments too weakly. A star marks what is adsorbed. Each fragment is alone in its cell on a clean face, where a film that grows is crowded and rough. Energies are electronic, with no zero-point energy unless they say so. The slab is Zr18Si36, with its lowest 30 atoms held, in a cell of 0.92 nm² by 27.5 Å, with a dipole correction. Its k-mesh is 2×2 shifted for structures and 3×3 for energies, which are extrapolated from a Gaussian smearing of 0.2 eV. Each energy had a search for lower electronic states. rev-vdW-DF2's also tested for a magnet, and the other methods have spin only where it found one. Wavenumbers are with the slab held still, so by the reduced mass the stretch of a bond to one of its atoms is too low, by up to about half where that atom is much the lighter. Reactants and products are each at their lowest found, and apart, from runs that aren't among those timed here. For a metal complex that any cycle doses, a whole silane, H2, O2, O3 and N2O, that is only among the forms in which it lands from the gas. Free molecules and solids were relaxed in rev-vdW-DF2 too, in cells and meshes of their own, and each method has one cutoff for them and the slab. Atoms count as bonded within 1.22 times the sum of their covalent radii plus 0.1 Å, and hollows of different stacking aren't told apart.", "search": "The learned potential PET-MAD began 32 scans, and refined the lowest, which it also tried at 24 other places. Another learned potential climbed from 32 copies of the lowest tops. DFT tried 3 of the lowest paths, and a lower one may exist. Moves between sites and conformers are taken to be faster than the step. One calculator jumped between all these structures, which is the likely cause of any warning on its trajectory's energy.", "known_errors": ["Against 15 barriers of small molecules on Ru, Rh, Ir and NiAl, derived from measurements (three are those of functionals that match molecular beams, one of them RPBE), the mean absolute error was 0.41 eV (46% of the mean size) in rev-vdW-DF2, 0.50 (55%) in r²SCAN+rVV10, 0.35 (39%) in optB88-vdW and 0.16 (18%) in RPBE. On average rev-vdW-DF2 put the 7 from the gas 0.56 eV (77%) too low, the 5 splittings on the surface 0.29 eV (31%) too low and the 3 recombinations 0.28 eV (22%) too high. In rev-vdW-DF2, 29 differences between them of over 0.2 eV (0.87 on average) were 58% off, and 86% had the right sign. So rev-vdW-DF2 missed our pass mark (0.2 eV and 25%, with differences under 50% off and 85% right in sign). RPBE met it. Trends between faces are barely tested. No measured case had a halogen, a precursor or a large ligand, or was on Mo or a silicide.", "In all 26 whole reactions that were checked against tabulated enthalpies (of metal halides, carbonyls and RuO₄), all four methods put the way from the gaseous precursor to the film too far uphill, by a mean 1.6 to 1.9 eV a molecule (47% to 57% of the mean size). Their spread doesn't show this error, and how it's shared among the steps is unknown.", "A random 162 steps were searched again on PET-MAD alone, about three times as hard and from another seed. In rev-vdW-DF2 its top was over 0.1 eV lower (about 14% of a typical barrier) in 24, and that much higher in 11. Only 10 of the lower ones were converged saddles that lead to the products, and those were at most 0.5 eV lower.", "As a test of the program alone, VASP made r²SCAN+rVV10 single points on the same structures for 1099 steps of smaller fragments without spin. Its barriers differed from our DFT code's by a mean 0.004 eV (0.6% of their mean size), and by at most 0.03."], "outcome": "The top is a saddle that was converged on DFT's forces, with a negative curvature along its mode. DFT relaxations from its two sides gave the structures before and after it. Those could stop at 0.05 eV/Å, so either may be a shelf and no true minimum.", "top_above_the_reactants_eV": {"rev-vdW-DF2": 1.53, "r²SCAN+rVV10": 1.65, "optB88-vdW": 1.51, "RPBE": 1.56, "range": "0.14 eV, 9% of their mean size (0.14 eV without RPBE)"}, "top_above_the_free_molecule_eV": {"rev-vdW-DF2": -0.02, "r²SCAN+rVV10": 0.11, "optB88-vdW": -0.09, "RPBE": 1.67, "range": "1.76 eV, 372% of their mean size (0.20 eV without RPBE)", "signs": "differ"}, "reaction_energy_eV": {"rev-vdW-DF2": 0.04, "r²SCAN+rVV10": 0.01, "optB88-vdW": 0.13, "RPBE": 0.25, "range": "0.24 eV, 223% of their mean size (0.12 eV without RPBE)", "signs": "too near zero to tell"}, "rates": {"about": "By transition-state theory, at kT/h over the highest in free energy of the top and the two sides, with no tunnelling, diffusion or count of equivalent paths. Where two fragments meet, a constant is per site, and is to be multiplied by both coverages. The adsorbate's atoms vibrate harmonically on a rigid slab, with imaginary modes and those under 50 cm⁻¹ raised to that, which understates the entropy of what is loosely bound.", "°C": [200, 300, 400], "forward": {"rev-vdW-DF2_zero_point_change_to_the_top_eV": -0.09, "rev-vdW-DF2_prefactor_over_the_top_at_300_°C_per_s": "1.2e+13", "log10_rate_constant_per_s": {"rev-vdW-DF2": [-2.3, 0.4, 2.4], "r²SCAN+rVV10": [-3.6, -0.6, 1.5], "optB88-vdW": [-2.1, 0.6, 2.6], "RPBE": [-2.7, 0.1, 2.1], "range": [1.5, 1.2, 1.1], "range_without_RPBE": [1.5, 1.2, 1.1]}}, "backward": {"rev-vdW-DF2_zero_point_change_to_the_top_eV": -0.04, "rev-vdW-DF2_prefactor_over_the_top_at_300_°C_per_s": "8.5e+12", "log10_rate_constant_per_s": {"rev-vdW-DF2": [-2.5, 0.2, 2.1], "r²SCAN+rVV10": [-4.2, -1.2, 1.0], "optB88-vdW": [-1.4, 1.1, 2.9], "RPBE": [-0.7, 1.7, 3.4], "range": [3.5, 2.9, 2.4], "range_without_RPBE": [2.8, 2.3, 1.9]}}, "from_the_gas": {"about": "Of an ideal gas that is trapped at every collision, and then either leaves or takes this step, on 15 sites a nm².", "collisions_per_site_and_s_at_10_Pa": [5000.0, 4500.0, 4200.0], "log10_chance_per_collision": {"rev-vdW-DF2": [-4.9, -4.8, -4.7], "r²SCAN+rVV10": [-6.2, -5.9, -5.7], "optB88-vdW": [-4.1, -4.2, -4.2], "RPBE": [-22.8, -19.6, -17.3], "range": [18.7, 15.4, 13.1], "range_without_RPBE": [2.1, 1.7, 1.5]}}}, "in_rev-vdW-DF2": {"apart": {"ZrCpCl3*": "Zr to 2 Si and 2 Zr; Cl to 1 Zr (×2)", "ZrCl3*": "Zr to 3 Si and 3 Zr; Cl to 1 Zr (×2)", "(Cp)*": "C to 1 Si; C to 1 Zr"}, "along_the_path": {"before": {"eV_against_the_top_on_the_structures_mesh": -1.54, "parting_Zr1–C8_Å": 2.5, "bonded": "Zr to 2 Si and 2 Zr; Cl to 1 Zr (×2)"}, "top": {"eV_against_the_top_on_the_structures_mesh": 0.0, "parting_Zr1–C8_Å": 2.61, "bonded": "Zr to 2 Si and 2 Zr; Cl to 1 Zr (×2)"}, "after": {"eV_against_the_top_on_the_structures_mesh": -0.29, "parting_Zr1–C8_Å": 3.71, "bonded": "Zr to 2 Si and 2 Zr; C to 1 Si; Cl to 1 Zr (×2)"}}, "at_the_top": {"bonds_to_the_slab_Å": {"Zr1–Si(s)": [2.7, 2.72], "Zr1–Zr(s)": [3.38, 3.47], "Cl12–Zr(s)": [2.8], "Cl13–Zr(s)": [2.76]}, "own_bonds_Å": {"C2–C4": 1.45, "C4–C6": 1.41, "Zr1–C8": 2.61, "C6–C8": 1.43, "C2–C10": 1.38, "C8–C10": 1.45, "Zr1–Cl12": 2.52, "Zr1–Cl13": 2.48, "Zr1–Cl14": 2.39}, "bader_charge_e": -0.35, "bader_charges_e": {"Zr1": 1.9, "C2": -0.06, "C4": -0.13, "C6": -0.06, "C8": -0.25, "C10": -0.05, "Cl12": -0.66, "Cl13": -0.67, "Cl14": -0.6}, "work_function_eV": {"clean": 4.95, "with_it": 5.15}, "d_band_centre_of_the_bonded_atoms_when_clean_eV": 1.3, "largest_move_of_a_slab_atom_Å": 0.21, "wavenumbers_cm-1": "53i 44 45 47 77 81 94 103 119 128 142 159 162 169 178 251 289 351 566 574 704 724 746 799 814 856 872 966 987 1034 1052 1105 1226 1297 1336 1386 1440 2954 3092 3123 3129 3140", "structure_Å": "Zr1 0.00 0.00 1.86; C2 -1.95 -3.97 2.76; H3 -1.75 -5.04 2.84; C4 -3.21 -3.38 2.35; H5 -4.17 -3.90 2.29; C6 -3.07 -1.98 2.41; H7 -3.86 -1.25 2.27; C8 -1.74 -1.68 2.85; H9 -1.57 -0.81 3.50; C10 -1.07 -2.95 3.07; H11 -0.06 -3.08 3.45; Cl12 -2.07 1.39 1.51; Cl13 1.98 -1.49 1.75; Cl14 0.56 1.01 3.95; Zr(s) -1.40 0.95 -1.17; Zr(s) 1.57 -1.03 -0.94; Si(s) -1.08 -1.65 -0.01; Si(s) 1.11 1.66 0.05"}}, "notes": ["In RPBE the reactant lies above the free molecule at this structure, so that method's rates here mean little."], "run_times": ["a search for a fragment's poses with the learned potential PET-MAD (68 atoms): 1,112 s on 16 vCPUs (Intel Xeon).", "a search for a step's saddles with the learned potential PET-MAD (68 atoms): 1,692 s on 16 vCPUs (AMD EPYC).", "rev-vdW-DF2 search for a saddle and its ends in our DFT code, with the learned potential PET-MAD choosing the steps, 2 runs (68 atoms): 598 to 855 s each on 16 vCPUs (AMD EPYC, Intel Xeon).", "rev-vdW-DF2 relaxation of a slab in our DFT code (54 atoms): 18 s on 16 vCPUs (AMD EPYC).", "rev-vdW-DF2 single point on a slab in our DFT code, with a search for lower electronic states, 3 runs (54 to 68 atoms): 10 to 330 s each on 16 vCPUs (AMD EPYC, Intel Xeon).", "r²SCAN+rVV10 single point on a slab in our DFT code, with a search for lower electronic states, 2 runs (54 to 68 atoms): 73 to 227 s each on 16 vCPUs (AMD EPYC, Intel Xeon).", "optB88-vdW single point on a slab in our DFT code, with a search for lower electronic states, 2 runs (54 to 68 atoms): 29 to 75 s each on 16 vCPUs (AMD EPYC, Intel Xeon).", "RPBE single point on a slab in our DFT code, with a search for lower electronic states, 2 runs (54 to 68 atoms): 32 to 42 s each on 16 vCPUs (Intel Xeon).", "searches for saddles and their ends with a learned potential, and not DFT (68 atoms): 27 s on one shared H100.", "rev-vdW-DF2 force constants of an adsorbate by finite differences in our DFT code, 3 runs (68 atoms): 327 to 544 s each on 16 vCPUs (AMD EPYC, Intel Xeon)."]}